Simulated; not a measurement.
{"formula": "Tl3Cr2PuSe6", "space_group": "C2/m", "property": "orbital make-up of the electronic states", "method": {"name": "r²SCAN+rVV10, with Löwdin's projections of the states", "program": "our DFT code", "known_error": "In our tests on 61 crystals, our DFT code and VASP agreed within 0.05 eV on a centre and 1 point on a share nine times in ten, but another choice of orbitals often changes a share by 10 to 60% of itself, and typically moves a centre by 0.1 eV, or by 0.3 for an early metal's d and 0.7 for a metal's p."}, "notes": ["Our DFT code projects the states on free atoms' orbitals, made orthogonal by Löwdin's method, and our own script averages over energy, so counts and shares are approximate.", "A shell's centre is the mean energy of the middle 80% of its filled states, over all its element's atoms, and its marks are the means around their 10% and 90% points. Its count includes its share of the bonds, so a formally empty shell has one too.", "In reality the 5f states of Pu are much changed by spin–orbit coupling and by correlation, which are left out, so their figures are only a rough guide.", "Densities of states are of both spins, and are converged to about 5%, except beside narrow peaks and in dips. Those at the Fermi level are averaged over about 0.1 eV, so beside a steep edge they take in its tail.", "The rest of the states lies in shells that aren't named, such as most elements' outer s, or in no orbital, as between the atoms. Most metals' empty p shells aren't projected on, so their neighbours' counts and shares take in part of that weight.", "The d shell of Pu is wide enough to take in part of the neighbours' states, so its weight in the filled states and at the Fermi level can be too high.", "These states are calculated without spin–orbit coupling, which would split Se 4p and Tl 6p.", "The remaining notes are on the crystal's structure and ground state.", "A partly filled 5f shell has several states in r²SCAN, and a calculation can end in one that is up to 0.1 eV per atom above the lowest, with another gap and another ranking of the magnetic orders.", "r²SCAN puts the filled 5f levels of plutonium too high and the empty ones too low, which can close a gap, and then makes its magnetic order unreliable.", "Without a U, r²SCAN+rVV10 can turn an insulating sulfide or selenide with moments into a metal, as r²SCAN did GaV₄S₈ in our tests, though most such metals had no gap in HSE06 either.", "r²SCAN+rVV10 can give a metal moments that are too large, or that the real one lacks, and can choose the wrong order."], "caution": "The crystal's structure or ground state is in some doubt; see the notes after the results.", "values": {"filled_shells": {"Tl 6s": {"electrons_per_atom": 1.8, "centre_eV": -5.42, "lower_mark_eV": -7.2, "upper_mark_eV": -1.8}, "Tl 6p": {"electrons_per_atom": 1.0, "centre_eV": null, "lower_mark_eV": null, "upper_mark_eV": -1.8}, "Cr 3d": {"electrons_per_atom": 4.7, "centre_eV": -2.66, "lower_mark_eV": -4.6, "upper_mark_eV": -1.5}, "Pu 6d": {"electrons_per_atom": 2.1, "centre_eV": null, "lower_mark_eV": null, "upper_mark_eV": -1.9}, "Pu 5f": {"electrons_per_atom": 5.4, "centre_eV": -0.8, "lower_mark_eV": -2.1, "upper_mark_eV": -0.3}, "Se 4p": {"electrons_per_atom": 4.5, "centre_eV": -3.11, "lower_mark_eV": -5.2, "upper_mark_eV": -1.4}}, "states_at_the_fermi_level_per_eV_per_atom": 0.079, "mean_states_per_eV_per_atom_in_ranges_from_the_fermi_level": {"−1.5 to 0 eV": 0.49, "−0.3 to 0 eV": 0.21, "0 to 0.3 eV": 0.17, "0 to 1.5 eV": 0.45}, "shares_at_the_fermi_level_percent": {"Cr 3d": 29, "Se 4p": 24, "Tl 6p": 18, "Pu 5f": 17, "Tl 6s": 3, "Pu 6d": 1, "the rest": 8}, "states_at_the_fermi_level_per_eV_per_atom_of_its_element": {"Tl 6s": 0.008, "Tl 6p": 0.057, "Cr 3d": 0.14, "Pu 6d": 0.011, "Pu 5f": 0.16, "Se 4p": 0.037}}, "structure": {"cell": {"a": 6.792, "b": 11.563, "c": 7.969, "beta": 106.14}, "sites": [["Tl", "2a", 0, 0, 0], ["Tl", "4g", 0, 0.3465, 0], ["Cr", "4h", 0, 0.1677, 0.5], ["Pu", "2d", 0, 0.5, 0.5], ["Se", "4i", 0.1957, 0, 0.6826], ["Se", "8j", 0.2499, 0.3176, 0.6965]], "relaxed_in": "r²SCAN+rVV10", "starting_structure": "a calculated one from the Alexandria database"}, "ground_state": {"method": "r²SCAN+rVV10", "program": "our DFT code", "energy_above_hull_meV_per_atom": 36, "magnetic_order": "ferromagnetic"}, "notes_on_the_results": {"notes": ["Part of Tl 6p lies far down, among the s bands, which pull its lower mark down to −13.3 eV, and can pull its centre too, which comes out at −5.35 eV, so neither is given as a value.", "Part of Pu 6d lies far down, among the s bands, which pull its lower mark down to −13.4 eV, and can pull its centre too, which comes out at −5.48 eV, so neither is given as a value.", "Energies are from the Fermi level, and states are counted down to −12 eV, or −17 for Tl 6s, Tl 6p, Cr 3d, Pu 6d and Se 4p. A shell may have gaps between its marks, so its centre is a mean and needn't be a level. Weight in a distant band can pull a mark far out, and the centre too.", "Within 1.5 eV of the Fermi level the density of states, per eV and atom and averaged over about 0.1 eV, is highest (0.79) at −0.40 eV. It stays above half of that from −0.53 to −0.23 eV. Within 1.5 eV of the Fermi level it is lowest (0.074) at −0.05 eV.", "The remaining notes are on the crystal's structure and ground state.", "The ground state's moments on plutonium are the spins alone, without the orbital moments that spin–orbit coupling brings. The real moments on plutonium, and their order, may be quite different, or they may vanish.", "Spin–orbit coupling takes the ground state's density of states at the Fermi level from 0.08 to 0.36 per eV per atom."]}, "run_times": {"this_property": ["Our DFT code, r²SCAN+rVV10 single point with density of states (12 atoms, 180 k-points, 1,296-point k-mesh for the density of states, spin-polarised): 6.1 min on 16 vCPUs (Intel Xeon)."]}}